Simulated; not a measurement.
{"formula": "InGa2F9", "space_group": "P321", "property": "Raman spectrum", "method": {"name": "harmonic modes at Γ, from force constants, Born charges and Raman tensors by perturbation theory in r²SCAN, with Placzek's formula for a powder's areas at 532 nm and 300 K, off resonance", "program": "The DFT code, with our own scripts for the modes, their symmetries and their areas", "known_error": "In our tests on 40 insulators, half of 110 measured Raman lines were met within 1.4%, and nine in ten within 7%; the line of largest area was the one that is measured strongest in 8 of 10 crystals (whose spectra we took from memory), and no efficiency was set against a measured one."}, "notes": ["Strongest means of largest area. Widths aren't calculated, and a narrow line may stand taller.", "Only a few kinds of bond are examined in naming a mode's motion, so it may also stretch others.", "Polar modes are given at their transverse frequencies, with only the Raman area that is scattered within about 15 cm⁻¹ of those. Their longitudinal and oblique waves scatter at other frequencies, and are left out of the lines, the total and the shares.", "Stability away from Γ wasn't calculated.", "The remaining notes are on the crystal's structure and ground state.", "The gap of a halide in r²SCAN is typically 25 to 35% too narrow, by our tests."], "values": {"lines_allowed_by_symmetry": 16, "strongest_line_cm-1": 221, "strongest_line_percent_of_area": 88, "strongest_line_efficiency_1e-9_per_cm_per_sr": 52, "total_efficiency_1e-9_per_cm_per_sr": 60, "lines": [{"frequency_cm-1": 94, "symmetry": "E", "area_percent_of_strongest": 2, "kinetic_energy_and_motion": "F 86%"}, {"frequency_cm-1": 143, "symmetry": "E", "area_percent_of_strongest": 1, "kinetic_energy_and_motion": "F 89%"}, {"frequency_cm-1": 163, "symmetry": "E", "area_percent_of_strongest": "<1", "kinetic_energy_and_motion": "F 62%, In 35%"}, {"frequency_cm-1": 199, "symmetry": "E", "area_percent_of_strongest": "<1", "kinetic_energy_and_motion": "F 69%, Ga 20%"}, {"frequency_cm-1": 204, "symmetry": "A1", "area_percent_of_strongest": "<1", "kinetic_energy_and_motion": "F 65%, Ga 35%"}, {"frequency_cm-1": 217, "symmetry": "E", "area_percent_of_strongest": "<1", "kinetic_energy_and_motion": "F 59%, Ga 40%"}, {"frequency_cm-1": 221, "symmetry": "A1", "area_percent_of_strongest": 100, "kinetic_energy_and_motion": "F 100%"}, {"frequency_cm-1": 279, "symmetry": "A1", "area_percent_of_strongest": 4, "kinetic_energy_and_motion": "F 98%"}, {"frequency_cm-1": 301, "symmetry": "E", "area_percent_of_strongest": 2, "kinetic_energy_and_motion": "F 84%, Ga 15%"}, {"frequency_cm-1": 315, "symmetry": "E", "area_percent_of_strongest": "<1", "kinetic_energy_and_motion": "F 79%"}, {"frequency_cm-1": 338, "symmetry": "E", "area_percent_of_strongest": "<1", "kinetic_energy_and_motion": "F 53%, Ga 44%"}, {"frequency_cm-1": 347, "symmetry": "A1", "area_percent_of_strongest": "<1", "kinetic_energy_and_motion": "Ga 54%, F 46%"}, {"frequency_cm-1": 435, "symmetry": "E", "area_percent_of_strongest": 1, "kinetic_energy_and_motion": "F 95%; stretches Ga–F"}, {"frequency_cm-1": 483, "symmetry": "E", "area_percent_of_strongest": "<1", "kinetic_energy_and_motion": "F 92%; stretches Ga–F"}, {"frequency_cm-1": 554, "symmetry": "E", "area_percent_of_strongest": "<1", "kinetic_energy_and_motion": "F 90%; stretches Ga–F"}, {"frequency_cm-1": 642, "symmetry": "A1", "area_percent_of_strongest": "<1", "kinetic_energy_and_motion": "F 92%; stretches Ga–F"}], "optical_modes_by_where_symmetry_allows_them": {"Raman": "5A1", "infrared": "6A2", "Raman and infrared": "11E"}, "mean_electronic_permittivity": 2.23}, "structure": {"cell": {"a": 5.001, "c": 7.007}, "sites": [["In", "1a", 0, 0, 0], ["Ga", "2d", "1/3", "2/3", 0.3469], ["F", "3f", 0.6174, 0, 0.5], ["F", "6g", 0.0504, 0.3457, 0.1871]], "relaxed_in": "r²SCAN", "starting_structure": "a calculated one, made by putting other elements into a structure from the Materials Project or the Crystallography Open Database and relaxing it with the learned potential PET-OMat"}, "ground_state": {"method": "r²SCAN", "program": "dft", "energy_above_hull_meV_per_atom": 25, "magnetic_order": "none"}, "notes_on_the_results": {"notes": ["In the vibration at 221 cm⁻¹, with the largest move of an atom taken as 0.1 Å, the first-order changes of length include +0.03 Å for Ga–F (1.89 Å long) and +0.04 Å for In–F (2.08 Å long).", "For the three strongest lines, the sites with at least 15% of the kinetic energy are: F2 (64%) and F1 (36%) in the A1 line at 221 cm⁻¹; F2 (91%) in the A1 line at 279 cm⁻¹; F2 (84%) in the E line at 94 cm⁻¹. An element's sites are numbered in the structure's order."]}, "run_times": {"this_property": ["r²SCAN DFPT Γ-point phonons, permittivity and Born charges with their ground state (12 atoms, 72 k-points, further k-points of its own for the field's response): 18 s on 16 vCPUs (AMD EPYC).", "r²SCAN DFPT Raman tensors and χ⁽²⁾ with their ground state (12 atoms, 3×3×3 k-mesh, 75-point k-mesh for the density and further k-points of its own for the field's response): 30 s on 16 vCPUs (Intel Xeon).", "Together these used 13 vCPU-minutes."]}}